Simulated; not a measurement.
{"formula": "Mo2Se3S", "space_group": "P-6m2", "property": "spin–orbit splittings at the band edges", "method": {"name": "r²SCAN with spin–orbit coupling", "program": "dft", "known_error": "In our tests on 11 semiconductors with no atom heavier than tellurium, r²SCAN's split-off energies were typically 5% under the measured ones (in Carrier and Wei, arXiv:cond-mat/0403409), while its gaps are usually too narrow, and its spin splittings have had only one test against measurement (Sakano et al., arXiv:1205.3005)."}, "notes": ["The bands, and so the gap, were made self-consistent with spin–orbit coupling, with no atom moved."], "caution": "The crystal's structure or ground state is in some doubt; see the notes after the results.", "values": {"r²SCAN_gap_without_the_coupling_eV": 0.43, "r²SCAN_gap_with_the_coupling_eV": 0.42, "valence_top_at": "Γ", "conduction_bottom_at": "K", "valence_spin_splitting_meV": 0, "valence_spin_splitting_coefficient_α_eV_Å": "under 0.05", "conduction_spin_splitting_meV": 3}, "structure": {"cell": {"a": 3.27, "c": 25.868}, "sites": [["Mo", "1a", 0, 0, 0], ["Mo", "1b", 0, 0, 0.5], ["Mo", "2h", "1/3", "2/3", 0.2456], ["Se", "2g", 0, 0, 0.1811], ["Se", "2g", 0, 0, 0.3102], ["Se", "2h", "1/3", "2/3", 0.4355], ["S", "2h", "1/3", "2/3", 0.059]], "relaxed_in": "r²SCAN+rVV10", "starting_structure": "a calculated one from the Alexandria database"}, "ground_state": {"method": "r²SCAN+rVV10", "program": "dft", "energy_above_hull_meV_per_atom": 9, "magnetic_order": "none"}, "notes_on_the_results": {"notes": ["Without the coupling, the valence edge at Γ has three levels within 229 meV. With it, the second pair of levels there lies 228 meV lower than the first, and the third 230 meV lower. The closest fit to one threefold level has a split-off energy of under 1 meV. That doesn't count as a value, since unrelated levels can fit so small an energy by chance.", "Without the coupling, the conduction edge isn't a threefold level that lies clear of the other bands, so it gets no split-off energy.", "Spins at the valence edge: the band's two branches lie within 1 meV of each other. Near Γ they have no splitting that is linear in k, or one with a coefficient under 0.05 eV Å.", "Spins at the conduction edge: the band's two branches lie 3.0 meV apart. The edge is a valley away from the k-points at which time reversal makes them meet, so it has no linear coefficient.", "The remaining notes are on the crystal's structure and ground state.", "The crystal's relaxation began in space group P3m1 with 12 atoms in the primitive cell, and ended within 0.03 Å of the higher symmetry of space group P-6m2.", "In r²SCAN+rVV10, a gap as narrow as this crystal's is often half the real one, or less."]}, "run_times": {"this_property": ["r²SCAN single point, 2 runs (12 atoms): 7 s (49 k-points) and 17 s (288 k-points) on 4 vCPUs (AMD EPYC).", "r²SCAN single point with band energies (12 atoms, 200 k-points, bands at 79 k-points): 16 s on 16 vCPUs (AMD EPYC).", "r²SCAN single point with band energies (12 atoms, 200 k-points, bands at 27 k-points): 21 s on 4 vCPUs (AMD EPYC).", "r²SCAN+SOC single point with band energies (12 atoms, 128 k-points, with a search for the band edges over many further k-points): 40 s on 16 vCPUs (AMD EPYC).", "Together these used 18 vCPU-minutes."]}}